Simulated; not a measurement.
{"series": "CF2CCHC(CF2)O*, on the clean faces of conductors", "what_changes": "the face", "about": "These values are gathered from the members' own records, and the series may have further members that aren't given here. A pair of members is compared in the methods that have both. The methods disagree on it if two put it in opposite orders, each by more than any stated margin, and it's otherwise too close to tell if one is within that margin. Signs are counted likewise. A percentage is null where the mean size is within the margin. Agreement between methods doesn't show that they're right.", "quantities": [{"quantity": "the energy of H2O(g) + 5 CH4(g) + 4 HF(g) → CF2CCHC(CF2)O* + 12.5 H2(g), in eV", "methods_and_checks": ["Plane-wave PAW DFT. rev-vdW-DF2 made the structures and vibrations, from starts that learned potentials proposed, and r²SCAN+rVV10, optB88-vdW and RPBE are single points on those structures. optB88-vdW is close kin to rev-vdW-DF2, so their agreement shows little, and RPBE has no dispersion, so it binds large fragments too weakly. A star marks what is adsorbed. Each fragment is alone in its cell on a clean face, where a film that grows is crowded and rough. Energies are electronic, with no zero-point energy unless they say so. Against 9 binding energies of H, O and small molecules on Ru, Rh and Ir, derived from measurements, the mean absolute error was 0.33 eV (29% of the mean size) in rev-vdW-DF2, 0.49 (43%) in r²SCAN+rVV10, 0.33 (29%) in optB88-vdW and 0.29 (25%) in RPBE. In rev-vdW-DF2, all of them were too strong. RPBE's error is mostly that of NH₃ and two alkanes, which it binds too weakly or not at all. In rev-vdW-DF2, 7 differences between them of over 0.2 eV (0.61 on average) were 25% off, and 100% had the right sign. So rev-vdW-DF2 missed our pass mark (0.2 eV and 25%, with differences under 50% off and 85% right in sign). Trends between faces are barely tested. No measured case had a halogen, a precursor or a large ligand, or was on Mo or a compound."], "members": [{"member": "θ-CuAl₂(001)", "note": "In DFT 1 of its 4 starts didn't stay whole, and the lowest of those became CFCCHC(CF2)O* + F*, so this minimum may be a high and short-lived one, whose energy is no guide to how strongly the face binds it.", "rev-vdW-DF2": 7.35, "r²SCAN+rVV10": 8.37, "optB88-vdW": 6.91, "RPBE": 9.69}, {"member": "θ-CuAl₂(101)", "rev-vdW-DF2": 8.37, "r²SCAN+rVV10": 9.13, "optB88-vdW": 7.98, "RPBE": 10.8}], "agreement": {"margin": 0.05, "all methods but RPBE": {"on_each_member's_sign": {"agree": 2, "disagree": 0}, "on_each_pair's_order": {"agree": 1, "disagree": 0}}, "all methods": {"on_each_member's_sign": {"agree": 2, "disagree": 0}, "on_each_pair's_order": {"agree": 1, "disagree": 0}}, "r²SCAN+rVV10 against rev-vdW-DF2": {"on_each_member's_sign": {"agree": 2, "disagree": 0}, "on_each_pair's_order": {"agree": 1, "disagree": 0}, "mean_difference": 0.89, "mean_absolute_difference_as_percent_of_the_mean_size": 11.3, "mean_absolute_difference_in_changes_between_members_as_percent_of_their_mean_size": 25.5}, "optB88-vdW against rev-vdW-DF2": {"on_each_member's_sign": {"agree": 2, "disagree": 0}, "on_each_pair's_order": {"agree": 1, "disagree": 0}, "mean_difference": -0.415, "mean_absolute_difference_as_percent_of_the_mean_size": 5.3, "mean_absolute_difference_in_changes_between_members_as_percent_of_their_mean_size": 4.9}, "RPBE against rev-vdW-DF2": {"on_each_member's_sign": {"agree": 2, "disagree": 0}, "on_each_pair's_order": {"agree": 1, "disagree": 0}, "mean_difference": 2.39, "mean_absolute_difference_as_percent_of_the_mean_size": 30.3, "mean_absolute_difference_in_changes_between_members_as_percent_of_their_mean_size": 8.8}}}]}